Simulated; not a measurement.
{"material": "amorphous Ti₀.₉Dy₀.₁O₁.₉₅ on Ga₂AsP", "family": "amorphous insulators on silicon, germanium and other cubic channels", "design": {"channel": "Ga2AsP", "host": "Ti", "guest": "Dy", "share": 0.1, "nitrogen": 0}, "what": "one periodic stack of amorphous Ti₀.₉Dy₀.₁O₁.₉₅ and Ga₂AsP(001), with two interfaces", "formula": "Dy4Ga48Ti38As20O94P20", "method": "A stack is periodic, with two abrupt interfaces on Ga₂AsP(001), and has no native oxide, interlayer, hydrogen or fixed charge. Both of the channel's faces end in Ga. The insulator has just enough extra anions to take the electrons of the faces' cut bonds. The channel is an unstrained, ordered cell of eight atoms, and not a random alloy. The insulator was melted and quenched between the faces by the learned potential PET-MAD, with every mass set to 25 u, under restraints that keep the channel whole, its back bonds free of anions, the anions apart and the film unpolarised. Then r²SCAN relaxed it for up to about eight steps at one k-point, with the channel's inner planes held, and lined up the two sides by the potentials at their atoms. The insulator's edges are medians over 6 cells of the glass alone, which PET-MAD quenched and r²SCAN relaxed. They are from PBE0 with 1/ε∞ of exact exchange, in one snapshot of PET-MAD's zero-point and 300 K vibrations. The channel's edges are HSE06's at r²SCAN's lattice, with the valence edge raised as spin–orbit coupling raises r²SCAN's. The code is our DFT code, but for the channel's lattice and spin–orbit shift and the glass's ε∞, which are VASP's.", "check_against_measurements": {"summary": "This method failed its check, against internal photoemission from one group on 12 channels and photoemission from seven groups on silicon. Between channels, a change in the insulator's conduction edge over the channel's valence edge was 0.68 eV off (root mean square), where 0.5 was allowed and predicting no change gives 0.70. A change of insulator was 0.69 eV off for electrons, against 0.64, and 0.87 for holes, against 0.92. Without silica, both were about twice as far off as predicting no change. Against internal photoemission, the conduction edges of insulators other than silica lay 0.5 eV too low on silicon, on average, and 0.5 eV too high on germanium. Barriers for holes were 0.7 eV too high on average, and Al₂O₃'s and HfO₂'s on silicon 0.9 to 2.3 eV too high. Nine of the alloy channels weren't compared, SiGe among them. The channel's gap, which the barrier for electrons subtracts, is unchecked, as are the density, the permittivity and the bonds.", "properties": {}}, "known_limit": "Where our DFT code holds a lanthanide's 4f shell in the core, it uses pslibrary's PAW files with an added f projector. That projector was set by agreement with VASP, so a repeat in VASP isn't wholly independent.", "caveats": ["The potential feels no long-range field, and it sets where the ions near the interface end up, and so the interface's dipole. Melting eight pairs again in r²SCAN moved their mean barriers by up to 0.7 eV, and the standard errors leave that out.", "A stack has a gap if r²SCAN gives it over 0.3 eV at its one k-point. The others are averaged in, and the mean is unsound if they are the majority.", "The learned potential treated Dy as Y. DFT has Dy with its 4f shell in the core, so the edges leave out any 4f levels.", "By our own rule, a cell is partly crystallised if its cations' strongest Bragg peak is over half a perfect crystal's. Glassy ones have 0.15 to 0.4 of it, and some lie between.", "The hybrid's gaps of these glasses can miss those of real films by about 2 eV either way. Silica's is 9.9 eV against a measured 8.9 (Afanas'ev and Stesmans, 2000)."], "this_stack": {"electron_barrier_ev": 0.453, "hole_barrier_ev": 2.286, "r2scan_gap_at_one_k_point_ev": 1.463}, "mean_of_all_stacks": {"electron_barrier_ev": 0.248, "hole_barrier_ev": 2.492, "percent_with_a_gap": 100.0}, "partly_crystallised": false, "strongest_bragg_peak_of_the_cations": 0.214, "mean_atom_of_the_channel_faces": {"bonds_to_insulator_anions": 2.125, "bonds_to_insulator_cations": 0.188, "bonds_along_the_face": 0.0, "share_with_under_four_bonds": 0.062}, "largest_force_left_ev_angstrom": 0.518, "quench_ps": 14.1, "structure_from_learned_potential": {"lattice_angstrom": [[11.115, 0.0, 0.0], [0.0, 11.115, 0.0], [0.0, 0.0, 30.389]], "sites_fractional": [["Ga", 0.0405, 0.0219, 0.4619], ["Ga", 0.2264, 0.2455, 0.4564], ["Ga", 0.033, 0.5206, 0.4556], ["Ga", 0.272, 0.7452, 0.4506], ["Ga", 0.4948, 0.9642, 0.4738], ["Ga", 0.7526, 0.2469, 0.4465], ["Ga", 0.5342, 0.4993, 0.4718], ["Ga", 0.7397, 0.741, 0.4563], ["P", 0.1238, 0.3776, 0.408], ["As", 0.3788, 0.1181, 0.4191], ["P", 0.1354, 0.8774, 0.4143], ["As", 0.395, 0.6079, 0.4101], ["P", 0.6286, 0.3832, 0.4115], ["As", 0.8881, 0.1138, 0.4115], ["P", 0.6232, 0.8785, 0.4143], ["As", 0.8795, 0.6238, 0.4121], ["Ga", 0.0043, 0.2506, 0.3648], ["Ga", 0.2532, 0.0063, 0.3676], ["Ga", 0.0071, 0.754, 0.3674], ["Ga", 0.2493, 0.5015, 0.3652], ["Ga", 0.4992, 0.246, 0.3689], ["Ga", 0.7441, 0.9985, 0.3666], ["Ga", 0.5069, 0.7508, 0.3665], ["Ga", 0.7501, 0.5022, 0.3649], ["P", 0.125, 0.125, 0.32], ["As", 0.375, 0.375, 0.32], ["P", 0.125, 0.625, 0.32], ["As", 0.375, 0.875, 0.32], ["P", 0.625, 0.125, 0.32], ["As", 0.875, 0.375, 0.32], ["P", 0.625, 0.625, 0.32], ["As", 0.875, 0.875, 0.32], ["Ga", 0.0044, 0.0, 0.2743], ["Ga", 0.2456, 0.25, 0.2743], ["Ga", 0.0044, 0.5, 0.2743], ["Ga", 0.2456, 0.75, 0.2743], ["Ga", 0.5044, 0.0, 0.2743], ["Ga", 0.7456, 0.25, 0.2743], ["Ga", 0.5044, 0.5, 0.2743], ["Ga", 0.7456, 0.75, 0.2743], ["P", 0.125, 0.375, 0.2286], ["As", 0.375, 0.125, 0.2286], ["P", 0.125, 0.875, 0.2286], ["As", 0.375, 0.625, 0.2286], ["P", 0.625, 0.375, 0.2286], ["As", 0.875, 0.125, 0.2286], ["P", 0.625, 0.875, 0.2286], ["As", 0.875, 0.625, 0.2286], ["Ga", 0.0044, 0.25, 0.1829], ["Ga", 0.2456, 0.0, 0.1829], ["Ga", 0.0044, 0.75, 0.1829], ["Ga", 0.2456, 0.5, 0.1829], ["Ga", 0.5044, 0.25, 0.1829], ["Ga", 0.7456, 0.0, 0.1829], ["Ga", 0.5044, 0.75, 0.1829], ["Ga", 0.7456, 0.5, 0.1829], ["P", 0.125, 0.125, 0.1372], ["As", 0.375, 0.375, 0.1372], ["P", 0.125, 0.625, 0.1372], ["As", 0.375, 0.875, 0.1372], ["P", 0.625, 0.125, 0.1372], ["As", 0.875, 0.375, 0.1372], ["P", 0.625, 0.625, 0.1372], ["As", 0.875, 0.875, 0.1372], ["Ga", 0.9992, 0.0016, 0.0914], ["Ga", 0.2416, 0.2542, 0.0921], ["Ga", 0.0012, 0.5007, 0.0888], ["Ga", 0.2474, 0.7485, 0.0917], ["Ga", 0.4942, 0.0083, 0.0929], ["Ga", 0.7436, 0.2555, 0.0909], ["Ga", 0.5022, 0.5055, 0.0905], ["Ga", 0.749, 0.7498, 0.0881], ["P", 0.1239, 0.3714, 0.043], ["As", 0.3683, 0.1365, 0.0455], ["P", 0.1221, 0.8711, 0.0478], ["As", 0.366, 0.6204, 0.0441], ["P", 0.6192, 0.378, 0.0439], ["As", 0.8701, 0.1294, 0.0447], ["P", 0.6123, 0.8863, 0.0476], ["As", 0.8791, 0.6203, 0.0377], ["Ga", 0.0107, 0.242, 0.997], ["Ga", 0.2278, 0.0104, 0.0065], ["Ga", 0.0354, 0.7326, 0.9964], ["Ga", 0.2446, 0.4851, 0.9935], ["Ga", 0.4815, 0.2738, 0.9965], ["Ga", 0.6878, 0.0505, 0.0078], ["Ga", 0.504, 0.7474, 0.0046], ["Ga", 0.7228, 0.5067, 0.9948], ["O", 0.4765, 0.7181, 0.7811], ["O", 0.0282, 0.5073, 0.6217], ["O", 0.0474, 0.5275, 0.7096], ["O", 0.2589, 0.1043, 0.7945], ["O", 0.633, 0.8974, 0.641], ["O", 0.451, 0.9492, 0.5894], ["Ti", 0.6406, 0.4006, 0.8816], ["O", 0.0105, 0.6921, 0.5619], ["O", 0.5734, 0.6225, 0.8708], ["O", 0.1048, 0.6951, 0.8572], ["O", 0.2365, 0.7912, 0.9129], ["Ti", 0.2104, 0.1023, 0.9152], ["O", 0.1028, 0.2927, 0.673], ["O", 0.2619, 0.6694, 0.7399], ["O", 0.8543, 0.7856, 0.4958], ["O", 0.6697, 0.2992, 0.5904], ["O", 0.3003, 0.8964, 0.655], ["O", 0.1056, 0.7313, 0.6556], ["O", 0.5484, 0.3674, 0.5092], ["Ti", 0.2082, 0.0142, 0.7399], ["O", 0.3675, 0.334, 0.6567], ["Ti", 0.9403, 0.5846, 0.8016], ["O", 0.1312, 0.2881, 0.7612], ["O", 0.3939, 0.8183, 0.8514], ["O", 0.6237, 0.6433, 0.4862], ["O", 0.7996, 0.0559, 0.8798], ["O", 0.7701, 0.7483, 0.9161], ["O", 0.9635, 0.1547, 0.574], ["O", 0.9456, 0.29, 0.9467], ["Ti", 0.1794, 0.611, 0.6171], ["Dy", 0.0366, 0.3661, 0.8903], ["O", 0.8242, 0.0956, 0.6515], ["Ti", 0.1126, 0.6754, 0.716], ["O", 0.0018, 0.7136, 0.7608], ["Ti", 0.1788, 0.6349, 0.9115], ["Dy", 0.9351, 0.0717, 0.8274], ["O", 0.3003, 0.2263, 0.9212], ["Ti", 0.4164, 0.8001, 0.6223], ["O", 0.1273, 0.8692, 0.7183], ["O", 0.6383, 0.2984, 0.7485], ["Ti", 0.5115, 0.7329, 0.5224], ["Ti", 0.2437, 0.2098, 0.6603], ["O", 0.412, 0.2884, 0.7765], ["O", 0.5642, 0.4598, 0.6377], ["Ti", 0.5171, 0.2854, 0.6295], ["O", 0.5568, 0.1752, 0.6656], ["Ti", 0.9546, 0.4347, 0.6721], ["O", 0.1245, 0.0686, 0.6828], ["Ti", 0.4376, 0.6461, 0.8406], ["O", 0.8036, 0.5336, 0.5752], ["Ti", 0.0339, 0.2106, 0.7218], ["O", 0.3912, 0.8237, 0.4872], ["Ti", 0.742, 0.9688, 0.6793], ["O", 0.0332, 0.0622, 0.7569], ["O", 0.1782, 0.8986, 0.802], ["O", 0.0721, 0.9377, 0.6003], ["Ti", 0.7394, 0.4475, 0.619], ["O", 0.0683, 0.143, 0.8852], ["O", 0.8654, 0.2467, 0.8085], ["O", 0.7242, 0.2006, 0.5012], ["O", 0.0054, 0.9045, 0.8736], ["O", 0.1671, 0.6394, 0.9769], ["O", 0.4831, 0.3835, 0.8883], ["Ti", 0.9607, 0.8827, 0.7493], ["O", 0.31, 0.9843, 0.9542], ["Dy", 0.9369, 0.0088, 0.9332], ["O", 0.0104, 0.9625, 0.5183], ["Ti", 0.2575, 0.268, 0.7978], ["Ti", 0.142, 0.9056, 0.6551], ["O", 0.8732, 0.8807, 0.6998], ["O", 0.4918, 0.7772, 0.9426], ["O", 0.3847, 0.3957, 0.9701], ["Ti", 0.3989, 0.8948, 0.9118], ["O", 0.9015, 0.304, 0.7192], ["O", 0.7506, 0.0029, 0.9555], ["Ti", 0.639, 0.6693, 0.9248], ["O", 0.3592, 0.9192, 0.7491], ["O", 0.279, 0.3644, 0.4945], ["O", 0.8696, 0.9175, 0.7929], ["O", 0.4812, 0.4917, 0.7248], ["Ti", 0.3977, 0.7557, 0.7342], ["O", 0.2468, 0.0213, 0.5349], ["Ti", 0.3667, 0.9642, 0.814], ["O", 0.1109, 0.1565, 0.484], ["Ti", 0.3735, 0.0748, 0.5644], ["O", 0.4513, 0.224, 0.579], ["O", 0.0098, 0.4685, 0.8309], ["O", 0.8645, 0.3321, 0.6258], ["Ti", 0.9313, 0.7259, 0.8932], ["O", 0.2365, 0.1384, 0.6054], ["O", 0.1075, 0.0972, 0.9726], ["Ti", 0.8198, 0.1779, 0.6018], ["O", 0.5263, 0.9971, 0.901], ["Dy", 0.5166, 0.1333, 0.7366], ["O", 0.6782, 0.2527, 0.8962], ["O", 0.2337, 0.3373, 0.852], ["Ti", 0.2661, 0.5121, 0.5141], ["O", 0.656, 0.4084, 0.8202], ["O", 0.492, 0.0469, 0.8057], ["O", 0.2788, 0.9976, 0.8726], ["Ti", 0.9276, 0.8306, 0.5439], ["O", 0.1737, 0.6143, 0.4763], ["O", 0.9786, 0.8219, 0.9507], ["Ti", 0.6634, 0.0885, 0.9117], ["O", 0.4171, 0.5809, 0.5133], ["O", 0.8624, 0.6728, 0.8422], ["O", 0.4841, 0.095, 0.5141], ["Ti", 0.3278, 0.3908, 0.9034], ["Ti", 0.1567, 0.852, 0.8577], ["O", 0.8016, 0.8634, 0.5785], ["O", 0.8297, 0.5005, 0.77], ["O", 0.5905, 0.1578, 0.9741], ["Ti", 0.5915, 0.2319, 0.5349], ["Ti", 0.5225, 0.4107, 0.7773], ["O", 0.269, 0.5442, 0.6573], ["O", 0.6641, 0.012, 0.7256], ["O", 0.299, 0.721, 0.5959], ["O", 0.9971, 0.5929, 0.9163], ["O", 0.8108, 0.5107, 0.6687], ["Ti", 0.433, 0.5154, 0.6712], ["O", 0.5361, 0.7358, 0.581], ["O", 0.6874, 0.0787, 0.5753], ["O", 0.323, 0.5754, 0.8846], ["O", 0.1879, 0.5159, 0.5653], ["O", 0.7029, 0.4996, 0.931], ["Ti", 0.9673, 0.5363, 0.5633], ["Ti", 0.6472, 0.9224, 0.5804], ["O", 0.9832, 0.4695, 0.5096], ["O", 0.6281, 0.6445, 0.9876], ["O", 0.426, 0.5073, 0.8102], ["O", 0.3154, 0.1315, 0.7098], ["Ti", 0.0984, 0.0609, 0.5621], ["Ti", 0.7878, 0.3431, 0.7724], ["O", 0.1841, 0.4509, 0.9315], ["O", 0.4503, 0.6983, 0.6747], ["O", 0.5996, 0.8767, 0.5173]]}, "structure_after_r2scan": {"lattice_angstrom": [[11.115, 0.0, 0.0], [0.0, 11.115, 0.0], [0.0, 0.0, 30.389]], "sites_fractional": [["Ga", 0.0386, 0.0184, 0.4636], ["Ga", 0.2222, 0.2453, 0.4548], ["Ga", 0.0303, 0.5166, 0.4544], ["Ga", 0.2679, 0.7431, 0.4493], ["Ga", 0.4879, 0.9612, 0.4717], ["Ga", 0.7481, 0.2409, 0.4466], ["Ga", 0.5252, 0.4936, 0.4702], ["Ga", 0.732, 0.7353, 0.4549], ["P", 0.122, 0.3769, 0.4064], ["As", 0.376, 0.1175, 0.4187], ["P", 0.1321, 0.8761, 0.4143], ["As", 0.3925, 0.6059, 0.4095], ["P", 0.6272, 0.3793, 0.4115], ["As", 0.886, 0.1104, 0.4121], ["P", 0.6201, 0.8761, 0.4137], ["As", 0.8765, 0.6219, 0.412], ["Ga", 0.0013, 0.2472, 0.3649], ["Ga", 0.2503, 0.0045, 0.3674], ["Ga", 0.0055, 0.7526, 0.3674], ["Ga", 0.2477, 0.5006, 0.3644], ["Ga", 0.4989, 0.2442, 0.3686], ["Ga", 0.7429, 0.9974, 0.3666], ["Ga", 0.5058, 0.7487, 0.366], ["Ga", 0.748, 0.4999, 0.3649], ["P", 0.125, 0.125, 0.32], ["As", 0.375, 0.375, 0.32], ["P", 0.125, 0.625, 0.32], ["As", 0.375, 0.875, 0.32], ["P", 0.625, 0.125, 0.32], ["As", 0.875, 0.375, 0.32], ["P", 0.625, 0.625, 0.32], ["As", 0.875, 0.875, 0.32], ["Ga", 0.0044, 0.0, 0.2743], ["Ga", 0.2456, 0.25, 0.2743], ["Ga", 0.0044, 0.5, 0.2743], ["Ga", 0.2456, 0.75, 0.2743], ["Ga", 0.5044, 0.0, 0.2743], ["Ga", 0.7456, 0.25, 0.2743], ["Ga", 0.5044, 0.5, 0.2743], ["Ga", 0.7456, 0.75, 0.2743], ["P", 0.125, 0.375, 0.2286], ["As", 0.375, 0.125, 0.2286], ["P", 0.125, 0.875, 0.2286], ["As", 0.375, 0.625, 0.2286], ["P", 0.625, 0.375, 0.2286], ["As", 0.875, 0.125, 0.2286], ["P", 0.625, 0.875, 0.2286], ["As", 0.875, 0.625, 0.2286], ["Ga", 0.0044, 0.25, 0.1829], ["Ga", 0.2456, 0.0, 0.1829], ["Ga", 0.0044, 0.75, 0.1829], ["Ga", 0.2456, 0.5, 0.1829], ["Ga", 0.5044, 0.25, 0.1829], ["Ga", 0.7456, 0.0, 0.1829], ["Ga", 0.5044, 0.75, 0.1829], ["Ga", 0.7456, 0.5, 0.1829], ["P", 0.125, 0.125, 0.1372], ["As", 0.375, 0.375, 0.1372], ["P", 0.125, 0.625, 0.1372], ["As", 0.375, 0.875, 0.1372], ["P", 0.625, 0.125, 0.1372], ["As", 0.875, 0.375, 0.1372], ["P", 0.625, 0.625, 0.1372], ["As", 0.875, 0.875, 0.1372], ["Ga", 0.0013, 0.0008, 0.0917], ["Ga", 0.2414, 0.2533, 0.0928], ["Ga", 0.001, 0.5001, 0.0895], ["Ga", 0.2469, 0.7478, 0.0919], ["Ga", 0.4932, 0.0088, 0.0938], ["Ga", 0.7461, 0.2527, 0.0914], ["Ga", 0.5031, 0.505, 0.0912], ["Ga", 0.7485, 0.7487, 0.0895], ["P", 0.1214, 0.3673, 0.0435], ["As", 0.3675, 0.1356, 0.0465], ["P", 0.1244, 0.8735, 0.0472], ["As", 0.3672, 0.62, 0.0445], ["P", 0.6212, 0.3752, 0.0462], ["As", 0.873, 0.1251, 0.0437], ["P", 0.6126, 0.8841, 0.0503], ["As", 0.8756, 0.6188, 0.0394], ["Ga", 0.0148, 0.2349, 0.9957], ["Ga", 0.2362, 0.0077, 0.0041], ["Ga", 0.0329, 0.7297, 0.0004], ["Ga", 0.2473, 0.4793, 0.9969], ["Ga", 0.4866, 0.2692, 0.9997], ["Ga", 0.6861, 0.0457, 0.0102], ["Ga", 0.5051, 0.7504, 0.006], ["Ga", 0.7201, 0.5041, 0.9969], ["O", 0.4646, 0.7294, 0.7812], ["O", 0.0297, 0.4964, 0.6236], ["O", 0.0412, 0.518, 0.7122], ["O", 0.2402, 0.0888, 0.7966], ["O", 0.6082, 0.8797, 0.6392], ["O", 0.4337, 0.9419, 0.5885], ["Ti", 0.6387, 0.3977, 0.8839], ["O", 0.9987, 0.6864, 0.561], ["O", 0.5815, 0.6156, 0.8711], ["O", 0.0916, 0.6955, 0.8788], ["O", 0.2579, 0.7974, 0.9191], ["Ti", 0.1827, 0.1061, 0.9066], ["O", 0.0847, 0.2754, 0.6799], ["O", 0.261, 0.6627, 0.7379], ["O", 0.8413, 0.7846, 0.4957], ["O", 0.6629, 0.2876, 0.5901], ["O", 0.3152, 0.8764, 0.6652], ["O", 0.1075, 0.7104, 0.6598], ["O", 0.5408, 0.3646, 0.5095], ["Ti", 0.1992, 0.0132, 0.7387], ["O", 0.3478, 0.2995, 0.6535], ["Ti", 0.9199, 0.5814, 0.8017], ["O", 0.1181, 0.2943, 0.7711], ["O", 0.4129, 0.8217, 0.8556], ["O", 0.6158, 0.6384, 0.485], ["O", 0.8169, 0.0538, 0.8865], ["O", 0.7645, 0.7401, 0.9221], ["O", 0.9504, 0.1291, 0.5813], ["O", 0.9667, 0.2591, 0.9411], ["Ti", 0.1892, 0.597, 0.6204], ["Dy", 0.0405, 0.3824, 0.8916], ["O", 0.7971, 0.0784, 0.6561], ["Ti", 0.1053, 0.6653, 0.7203], ["O", 0.9885, 0.7072, 0.763], ["Ti", 0.2056, 0.6433, 0.9193], ["Dy", 0.9401, 0.0765, 0.8313], ["O", 0.2892, 0.2173, 0.921], ["Ti", 0.4268, 0.8019, 0.6242], ["O", 0.114, 0.8593, 0.7212], ["O", 0.6206, 0.2852, 0.7516], ["Ti", 0.504, 0.7265, 0.5209], ["Ti", 0.2252, 0.194, 0.6605], ["O", 0.389, 0.2813, 0.7842], ["O", 0.5597, 0.4478, 0.6388], ["Ti", 0.5032, 0.2763, 0.6306], ["O", 0.5491, 0.1707, 0.6676], ["Ti", 0.9458, 0.4304, 0.6722], ["O", 0.1334, 0.0387, 0.6784], ["Ti", 0.4437, 0.6518, 0.8434], ["O", 0.8087, 0.5116, 0.5741], ["Ti", 0.0156, 0.224, 0.7319], ["O", 0.3862, 0.8203, 0.486], ["Ti", 0.7128, 0.9494, 0.681], ["O", 0.0257, 0.0629, 0.7549], ["O", 0.1869, 0.8628, 0.813], ["O", 0.083, 0.9141, 0.6022], ["Ti", 0.7365, 0.4329, 0.6176], ["O", 0.0957, 0.1871, 0.866], ["O", 0.8554, 0.2354, 0.8045], ["O", 0.7098, 0.1884, 0.4998], ["O", 0.0494, 0.9668, 0.8851], ["O", 0.1628, 0.6366, 0.9804], ["O", 0.483, 0.3704, 0.8906], ["Ti", 0.9495, 0.8762, 0.7505], ["O", 0.3518, 0.9713, 0.9636], ["Dy", 0.9296, 0.9882, 0.9426], ["O", 0.0043, 0.9557, 0.5198], ["Ti", 0.2371, 0.2554, 0.8079], ["Ti", 0.1532, 0.8821, 0.6566], ["O", 0.8429, 0.8686, 0.7065], ["O", 0.5033, 0.7782, 0.944], ["O", 0.3842, 0.3851, 0.9731], ["Ti", 0.4161, 0.9059, 0.9155], ["O", 0.8831, 0.3125, 0.722], ["O", 0.7411, 0.9873, 0.9583], ["Ti", 0.6316, 0.6632, 0.9277], ["O", 0.3437, 0.9206, 0.7512], ["O", 0.2736, 0.3637, 0.4939], ["O", 0.8849, 0.9135, 0.8], ["O", 0.4765, 0.4747, 0.7273], ["Ti", 0.3894, 0.7613, 0.7334], ["O", 0.2329, 0.0176, 0.5328], ["Ti", 0.3621, 0.9525, 0.8155], ["O", 0.103, 0.1594, 0.4804], ["Ti", 0.3628, 0.0689, 0.5613], ["O", 0.4439, 0.2137, 0.5785], ["O", 0.0034, 0.4721, 0.8289], ["O", 0.8555, 0.3167, 0.6298], ["Ti", 0.9178, 0.6807, 0.9026], ["O", 0.2216, 0.1282, 0.6035], ["O", 0.1135, 0.08, 0.9675], ["Ti", 0.805, 0.1612, 0.6062], ["O", 0.54, 0.0088, 0.9], ["Dy", 0.4977, 0.1294, 0.7381], ["O", 0.6918, 0.2551, 0.8986], ["O", 0.2406, 0.3611, 0.8552], ["Ti", 0.2568, 0.5107, 0.5133], ["O", 0.6443, 0.3974, 0.8219], ["O", 0.4806, 0.0446, 0.8064], ["O", 0.2851, 0.9963, 0.877], ["Ti", 0.9177, 0.8239, 0.5431], ["O", 0.1696, 0.6128, 0.4747], ["O", 0.978, 0.799, 0.9491], ["Ti", 0.6729, 0.0915, 0.9153], ["O", 0.4075, 0.5782, 0.5132], ["O", 0.8584, 0.6671, 0.8465], ["O", 0.4745, 0.0888, 0.5132], ["Ti", 0.3296, 0.3769, 0.9083], ["Ti", 0.1611, 0.8539, 0.8689], ["O", 0.7949, 0.856, 0.5804], ["O", 0.8053, 0.4985, 0.7722], ["O", 0.5994, 0.1589, 0.9761], ["Ti", 0.5822, 0.2277, 0.5346], ["Ti", 0.5042, 0.3998, 0.782], ["O", 0.2897, 0.5234, 0.6562], ["O", 0.6223, 0.9848, 0.7249], ["O", 0.2964, 0.7183, 0.6031], ["O", 0.9448, 0.5396, 0.9235], ["O", 0.8061, 0.5083, 0.6665], ["Ti", 0.4487, 0.528, 0.6744], ["O", 0.529, 0.7271, 0.5795], ["O", 0.6785, 0.0681, 0.5755], ["O", 0.3396, 0.5867, 0.8891], ["O", 0.18, 0.5184, 0.5658], ["O", 0.69, 0.4928, 0.9345], ["Ti", 0.9742, 0.528, 0.5633], ["Ti", 0.6419, 0.9116, 0.5779], ["O", 0.9909, 0.4631, 0.5093], ["O", 0.621, 0.6371, 0.9911], ["O", 0.4262, 0.5159, 0.8111], ["O", 0.2991, 0.1332, 0.7136], ["Ti", 0.0927, 0.0453, 0.5675], ["Ti", 0.7672, 0.3385, 0.7742], ["O", 0.1916, 0.4577, 0.9344], ["O", 0.466, 0.6952, 0.6787], ["O", 0.592, 0.8728, 0.5174]]}, "definitions": "The barrier for holes is the channel's valence edge less the insulator's, and that for electrons is the insulator's conduction edge less the channel's. By our own rule, the glass's valence edge passes over one filled level for every 20 anions, which in oxides usually puts it 0.2 to 0.7 eV under the highest, and with nitrogen can put it further. Its conduction edge passes over up to as many empty levels that are spread over fewer than ten atoms.", "run_times": ["r²SCAN and HSE06 on the channel's crystal in our DFT code (8 atoms): 49 s on 16 vCPUs (AMD EPYC).", "melt, quench and vibrations of the glass with PET-MAD, 6 runs (106 atoms): 1,213 to 2,264 s each on 4 vCPUs (AMD EPYC, Intel Xeon).", "r²SCAN relaxation of the glass in our DFT code, 6 runs (106 atoms): 212 to 437 s each on 16 vCPUs (AMD EPYC, Intel Xeon).", "levels of the glass in our DFT code, once with HSE06 and twice with dielectric-dependent PBE0, 6 runs (106 atoms): 451 to 888 s each on 16 vCPUs (AMD EPYC, Intel Xeon).", "melt and quench of the insulator on the channel with PET-MAD, 10 runs (224 atoms): 510 to 1,160 s each on 16 vCPUs (AMD EPYC, Intel Xeon).", "r²SCAN relaxation of the stack in our DFT code, 10 runs (224 atoms): 182 to 476 s each on 16 vCPUs (AMD EPYC, Intel Xeon)."]}